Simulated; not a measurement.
{"formula": "La2S6O21", "space_group": "P-1", "property": "point defect", "of": {"defect": "La vacancy", "site": ["La", "2i", 0.3224, 0.4115, 0.7239]}, "method": {"name": "r²SCAN supercell at one k-point, searched from several starting structures in PBEsol, corrected for its size, and set against HSE06's band edges", "program": "VASP 6.6.1, with our DFT code for the band edges and the permittivity, and pydefect 0.10.1 for the correction"}, "notes": ["Only the nearest neighbours are listed, so longer bonds may be left out.", "The remaining notes are on the crystal's structure and ground state.", "The gap in r²SCAN is typically 20 to 30% too narrow, by our tests."], "caution": "Some of these results are doubtful; see the notes after them.", "structure": {"cell": {"a": 6.745, "b": 10.611, "c": 11.671, "alpha": 91.4, "beta": 97.29, "gamma": 95.63}, "sites": [["La", "2i", 0.1085, 0.0968, 0.2622], ["La", "2i", 0.3224, 0.4115, 0.7239], ["S", "2i", 0.0929, 0.8157, 0.4531], ["S", "2i", 0.146, 0.4452, 0.2331], ["S", "2i", 0.1829, 0.1643, 0.9381], ["S", "2i", 0.1947, 0.6725, 0.9121], ["S", "2i", 0.4215, 0.076, 0.7772], ["S", "2i", 0.4591, 0.7016, 0.542], ["O", "2i", -0.0102, 0.917, 0.1171], ["O", "2i", -0.0068, 0.4997, 0.6998], ["O", "2i", 0.0324, 0.4164, 0.1061], ["O", "2i", 0.0452, 0.81, 0.5701], ["O", "2i", 0.0614, 0.2466, 0.6326], ["O", "2i", 0.1682, 0.9407, 0.4203], ["O", "2i", 0.166, 0.7772, 0.8354], ["O", "2i", 0.2051, 0.1683, 0.0623], ["O", "2i", 0.2077, 0.2883, 0.8886], ["O", "2i", 0.2054, 0.3259, 0.2773], ["O", "2i", 0.2212, 0.7029, 0.0324], ["O", "2i", 0.2389, 0.0105, 0.716], ["O", "2i", 0.2729, 0.7275, 0.4435], ["O", "2i", 0.3173, 0.5326, 0.2162], ["O", "2i", 0.3284, 0.5854, 0.8731], ["O", "2i", 0.3793, 0.0942, 0.9116], ["O", "2i", 0.3679, 0.6214, 0.6235], ["O", "2i", 0.4219, 0.3653, 0.5301], ["O", "2i", 0.4097, -0.0022, 0.2095], ["O", "2i", 0.4481, 0.1765, 0.4115], ["O", "2i", 0.469, 0.2024, 0.7377]], "relaxed_in": "r²SCAN", "starting_structure": "a guess, made by putting other elements into another crystal's structure, and relaxing or resizing it with learned potentials"}, "values": {"stable_charges": null, "transition_levels": null, "formation_energy_with_fermi_level_at_valence_band_top_eV": null, "formation_energy_with_fermi_level_in_mid_gap_eV": null}, "ground_state": {"method": "r²SCAN", "program": "our DFT code", "energy_above_hull_meV_per_atom": 0, "magnetic_order": "none"}, "notes_on_the_results": {"notes": ["Charges from +3 to −3 were calculated, in a supercell of 116 atoms whose images lie 12.0 Å apart. There, at one mean-value k-point, away from Γ, VASP relaxed 80 defect structures with PBEsol, and then, with r²SCAN, the best at each charge that the defect held. A relaxation stops, often at its first step in the second functional, once it is predicted to gain under 4 meV more in the first or 8 meV in the second, and that gain is counted. One that runs out of steps may have up to 50 meV left. The size correction (after Kumagai and Oba) uses a static permittivity of 6.2 to 7.4 by axis. Of two sites it is on the one that is lowest at a charge of −3, by 0.11 eV in PBEsol. Its other charges were started only there, and on another site its levels may differ.", "The band edges are HSE06's, by our DFT code, 7.3 eV apart. Aligned by the mean electrostatic potential, HSE06's valence-band top lies 0.84 eV below r²SCAN's, and its conduction-band bottom 1.30 eV above r²SCAN's, whose gap is 5.19 eV with the supercell's settings. Unless it is said below, a deep level stays put while those edges move, so its depth changes by that edge's shift.", "The defect's levels aren't settled, since at a charge of +3 and −3 a run didn't finish or didn't settle.", "The study goes on without counting those runs of the defect, so none of the numbers below is settled. That leaves no calculated state at a charge of +3, though one there may be stable. It may lie far lower, so any formation energy below may be far too high, and any charge beyond those that were calculated is a guess. As the Fermi level rises through the gap, the defect's charge goes from +1 to −2, then −3. (+1/−2) isn't settled: at a charge of 0, its hole might trap itself in so polar a crystal, and no distortion that would trap it was calculated. The charge of +1 may not be stable at all, since the state at a charge of 0 may lie lower. (−2/−3) lies 3.63 eV above the valence-band top and 3.70 eV below the conduction-band bottom: its hole traps itself on a pair of O that were 2.43 Å apart. That comes from the closed shell's own orbital, counted from the band edge, which avoids the self-interaction that spreads such a carrier. This level moves with that edge, so HSE06's shift is no part of its depth.", "At a charge of −3, its 8 nearest O (at first 2.45 to 2.55 Å away) move by up to 0.4 Å outwards. At a charge of +1, one O atom nearby moves 1.8 Å towards the site, and then has 1 S at 1.41 Å, while 7 other O atoms move 1.3 to 1.8 Å, and 4 atoms have between them formed 2 O–O bonds of 1.48 Å. At a charge of −2 the defect has the trapped hole. It is shared by two O, which close from 2.43 to 2.24 Å and hold 57% and 35% of its orbital. Another bond of 1.72 Å, between one O and one S, shortens by 0.15 Å.", "Formation energy, not settled: −0.22 eV with the Fermi level in mid-gap (4.54 eV at the valence-band top and −11.21 eV at the conduction-band bottom), under the conditions of growth that favour the defect most, with a chemical potential, counted from the element at 0 K, of −12.37 eV for La, in equilibrium with O₂ gas at 1000 K and 1 bar and solid SO₃ from the Materials Project. Under the conditions that favour it least, it costs 2.52 eV more. Where the energy is below zero, the defect would form until it had moved the Fermi level.", "At a charge of −2 the defect can capture an electron from the conduction-band bottom, which frees 3.70 eV. Its luminescence isn't settled, since its levels aren't, so these numbers are only for information. The atoms then move, by 3.9 amu^½ Å in mass-weighted distance, and give 1.51 eV to phonons, so the emission peaks at 2.19 eV. Of that relaxation, 0.27 eV is the correction for the cell's size, mostly for the ions' polarisation beyond it. The motion and its forces are only those within the cell. By the forces that set off that motion, the phonons' mean energy is 87 meV, and so the Huang–Rhys factor is 17. That makes the band 0.85 eV wide at half its height in the cold, and 0.88 eV at 300 K. The two states' parabolas cross 0.79 eV up, which is the classical barrier to capture without light. Any error in HSE06's gap passes into these energies.", "At a charge of +1, −1 and −3 at least one starting structure didn't settle, or rearranged the whole cell, and is left out. At a charge of −1 or above, the vacancy's holes can bond the anions around it in many ways. So further starting structures brought those anions together, or moved one towards the empty site. The most promising new structures, if any, were also relaxed in r²SCAN, and count where it finds them clearly lower. A still lower one isn't ruled out. Much of the conduction-band bottom lies on La, whose 4f levels r²SCAN misplaces, so the defect's levels are less sure than usual.", "These further numbers aren't settled. States at a charge of +2 and 0 aren't counted, since this method can't put a further, loosely held hole on the same footing as the trapped first one. If they are counted, then by r²SCAN's own states, at +2, +1, 0, −1, −2 and −3, without the trapped one, (+2/+1) lies 0.22 eV above the valence-band top, the metastable (0/−1) lies 0.58 eV above the valence-band top and (+1/−1) lies 0.94 eV above the valence-band top. A carrier in a wide orbital is counted from its band edge there, and moves with it from r²SCAN to HSE06. The energy of so spread a hole depends on the cell. At its one k-point, the perfect crystal's highest filled level lies 0.01 eV below the valence-band top."], "on_the_method": {"known_error": "This sort of defect wasn't checked systematically, but donors' levels deeper than 0.1 eV were 0.4 eV from measured ones on average, and anion vacancies' 0.6 eV; formation energies were 0.5 eV off for Schottky and Frenkel pairs, nearly all in halides, and a like calculation of neutral oxygen vacancies was 0.8 eV off."}}, "run_times": {"this_property": ["Our DFT code, r²SCAN single point (58 atoms, 12 k-points): 17 s on 16 vCPUs (Intel Xeon).", "Our DFT code, HSE06 single point with band energies (58 atoms, 8 k-points, bands at 2 k-points): 6.4 min on 32 vCPUs (Intel Xeon).", "Our DFT code, r²SCAN single point with band energies (58 atoms, 30 k-points, bands at 4 k-points): 29 s on 16 vCPUs (Intel Xeon).", "Our DFT code, r²SCAN DFPT Γ-point phonons, permittivity and Born charges with their ground state (58 atoms, 12 k-points, further k-points of its own for the field's response): 6.6 min on 16 vCPUs (Intel Xeon).", "pydefect, finite-size charge corrections, 90 runs: 2 to 4 s each on 4 vCPUs, summing to 3.6 min.", "Its runs, timed or not, include those on the perfect crystal, and any on an element, but not those behind its hull of competing phases."]}}